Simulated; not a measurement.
{"formula": "AgMo6Te6", "space_group": "C2/m", "property": "surface energy and work function", "of": {"face": "(1 0 -1)", "terminations": ["Te, with Te at 0.53 Å, Ag at 0.76 Å and Mo at 1.66 Å beneath it as cut", "Te, with Te at 0.53 Å and Mo at 1.66 Å beneath it as cut"]}, "method": {"name": "r²SCAN+rVV10 on a slab", "program": "dft", "known_error": "In our r²SCAN tests, work functions were 0.2 eV too low on average and up to 0.7 (37 faces of 16 crystals), and five elements' mean surface energies within 21% of measurement; compounds' are untested."}, "notes": ["The surface stress is rough: in our test on one face of a metal, it went from 0.8 to 1.9 N/m with the mesh and the thickness.", "Layers, chains or molecules can stay where the learned potential left them, with forces under the limit, so the outer atoms' moves are unsure.", "The cut isn't flat, but goes round some atoms.", "The cut breaks 4.3 Ag–Te (2.88 to 3.08 Å) and 1.4 Ag–Mo (3.21 Å) bonds per nm², for the two new faces together.", "The slab's two sides differ, so its energy and stress are their means, and any pair of numbers is in the order of the terminations.", "The slab is bare and stoichiometric. A learned potential (PET-OMat) chose its cut and starting positions, from which r²SCAN+rVV10 relaxed it, with its middle held. A reconstruction may have been missed, and no other thickness was tried.", "The values leave out spin–orbit coupling."], "values": {"mean_surface_energy_J_per_m2": 0.33, "work_function_eV": [4.46, 5.07], "mean_tensile_surface_stress_averaged_over_directions_N_per_m": 0.0, "outer_atoms_move_out_from_slab_middle_A": [{"Te": 0.05}, {"Te": -0.07}]}, "structure": {"cell": {"a": 17.676, "b": 4.57, "c": 9.269, "beta": 119.44}, "sites": [["Ag", "2a", 0, 0, 0], ["Mo", "4i", 0.1532, 0, 0.3784], ["Mo", "4i", 0.2841, 0, 0.6861], ["Mo", "4i", 0.3143, 0, 0.4341], ["Te", "4i", 0.1148, 0, 0.6389], ["Te", "4i", 0.1822, 0, 0.1006], ["Te", "4i", 0.46, 0, 0.7498]], "relaxed_in": "r²SCAN+rVV10", "starting_structure": "a measured one from the Crystallography Open Database", "slab": {"atoms": 39, "thickness_A": 13.9, "surface_cell": {"a": 4.57, "b": 15.4, "gamma": 90.0}}}, "ground_state": {"method": "r²SCAN+rVV10", "program": "dft", "energy_above_hull_meV_per_atom": 0, "magnetic_order": "none"}, "run_times": {"this_property": ["The learned potential PET-OMat, first guess at the structure, which DFT may not use (13 atoms): 10 s on 4 vCPUs (AMD EPYC).", "The learned potential PET-OMat, screening and relaxations of candidate slabs, 3 runs (at most 112 atoms): from 60 s (1 face) to 4.7 min (17 faces) on 16 vCPUs (AMD EPYC), summing to 7.3 min.", "r²SCAN+rVV10 relaxation in a fixed cell, 4 runs (cell with vacuum): from 70 s (26 atoms, 32 k-points, 5 steps) to 2.1 min (39 atoms, 24 k-points, 6 steps) on 16 vCPUs (AMD EPYC), summing to 6.4 min.", "r²SCAN+rVV10 single point, 8 runs: from 49 s (26 atoms, 72 k-points, cell with vacuum) to 2.1 min (52 atoms, 36 k-points, cell with vacuum) on 16 vCPUs (AMD EPYC), summing to 10 min.", "Together these used 6.5 vCPU-hours.", "These runs were for 4 cuts of its faces together."]}}